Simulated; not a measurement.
{"material": "bilayer HfTe₃", "family": "van der Waals bilayers", "design": {"layer": "HfTe3"}, "joint": "bilayer HfTe₃", "method": "Two layers in vacuum, at 0 K, with their atoms and lattice relaxed in r²SCAN+rVV10 (PAW, 500 eV, and 700 eV for the lattice). They are also pressed up to 1.2 Å closer and relaxed again, and the lower minimum is kept. Stiffnesses are those between the layers' centres of mass, with each plane of atoms free to move as a whole, and that for shear is the mean of two directions. The parted layers keep the joint's lattice. Where a crystal has two unlike gaps that alternate, only one is calculated. Band gaps are found on a k-mesh, where any spin–orbit shift is r²SCAN's, and any shift to HSE06 is interpolated from a mesh that may be coarser. Forces and energies have no spin–orbit coupling or dipole correction, and no other stacking, magnetic order or charge-density wave is sought.", "check_against_measurements": {"summary": "Against the shear modes of few-layer graphene, hBN and 18 stacks of chalcogenides, measured by Raman scattering or pump and probe, the mean shear stiffness was 38% off in a change between two of them, and it met the check's bar only without Bi₂Te₃ (Zhao et al., 2014), which had been set aside beforehand. It was too low in every case, and by 26 to 62% in the tellurides, among them MnBi₂Te₄ (Bartram et al., 2022), the only magnet or ternary, and one crystal's softer direction was threefold off (Froehlicher et al., 2017). Against breathing modes the normal stiffness was too low in 17 of 20 crystals, and most of its error is from Bi₂Te₃ and MnBi₂Te₄, whose measurements others contradict. The gap was 0.15 Å wider on average than 26 bulk crystals' (Crystallography Open Database), or 0.08 Å without the four whose outermost atoms are pnictogens. The work of separation missed its bar, and at 0.19 J/m² off in a change did no better than predicting none.", "properties": {"shear stiffness": {"bar": "met", "least_change_taken_as_resolved": "40%"}, "normal stiffness": {"bar": "missed, with an error in a change of 76% on all 20 crystals, against a bar of 28%, and 104% for predicting no change", "least_change_taken_as_resolved": "80%"}, "gap between the layers": {"bar": "missed, with an error in a change of 0.33 Å, against a bar of 0.15, and 0.64 for predicting no change", "least_change_taken_as_resolved": "0.35 Å"}}, "failed": {"work of separation": "an error in a change of 0.19 J/m², against a bar of 0.10 and 0.19 for predicting no change"}}, "start": "The layers began as they lie in a library's structure of the crystal, which a learned potential had relaxed. Their gap began at 3.68 Å. Once relaxed, they were pressed 1.2 Å closer and relaxed again, which led to the same energy, within 0.002 J/m².", "spins": "The calculation has no spin polarisation.", "k_mesh": [14, 9], "values": {"normal_stiffness_GPa_per_nm": 54.7, "breathing_mode_per_cm": 19.5, "breathing_mode_share_of_rigid_motion": 0.99, "shear_stiffness_GPa_per_nm": 14.3, "shear_modes_per_cm": [7.6, 11.9], "gap_between_outermost_nuclei_angstrom": 3.342, "nearest_atoms": "Te–Te", "nearest_distance_angstrom": 4.15, "work_of_separation_J_per_m2": 0.38, "rigid_pull_angstrom_and_J_per_m2": [[-0.3575, 0.0581], [-0.1775, 0.0121], [0.0025, 0.0], [0.1825, 0.0092], [0.3625, 0.0308], [0.5425, 0.0589], [0.7225, 0.0894], [0.9025, 0.12], [1.0825, 0.149]], "one_layer_as_it_lies_in_the_joint": {"method": "r²SCAN+rVV10 without spin–orbit coupling", "band_gap_eV": 0}, "bilayer": {"method": "r²SCAN+rVV10 without spin–orbit coupling", "band_gap_eV": 0}}, "structure_before_relaxing": {"lattice_angstrom": [[3.9485, 0.0, 0.0], [0.0, 5.9892, 0.0], [0.0, 0.0, 32.4]], "symbols": ["Hf", "Te", "Te", "Te", "Te", "Hf", "Te", "Te", "Hf", "Te", "Te", "Te", "Te", "Hf", "Te", "Te"], "positions_angstrom": [[2.961, 1.496, 12.7], [0.987, 2.919, 14.358], [0.987, 0.071, 14.362], [2.961, 4.492, 11.569], [0.987, 1.497, 10.492], [0.987, 4.494, 9.361], [2.961, 5.919, 7.699], [2.961, 3.07, 7.703], [2.961, 0.058, 23.039], [0.987, 1.482, 24.697], [0.987, 4.622, 24.701], [2.961, 3.055, 21.908], [0.987, 0.059, 20.831], [0.987, 3.056, 19.7], [2.961, 4.481, 18.038], [2.961, 1.632, 18.042]], "layer": [0, 0, 0, 0, 0, 0, 0, 0, 1, 1, 1, 1, 1, 1, 1, 1]}, "structure": {"lattice_angstrom": [[3.9221, 0.0, 0.0], [0.0, 5.9136, 0.0], [0.0, 0.0, 32.4]], "symbols": ["Hf", "Te", "Te", "Te", "Te", "Hf", "Te", "Te", "Hf", "Te", "Te", "Te", "Te", "Hf", "Te", "Te"], "positions_angstrom": [[2.942, 1.463, 12.847], [0.981, 2.889, 14.488], [0.981, 0.054, 14.528], [2.942, 4.422, 11.688], [0.981, 1.461, 10.65], [0.981, 4.421, 9.498], [2.942, 5.825, 7.824], [2.942, 3.016, 7.823], [2.942, 0.073, 22.899], [0.981, 1.479, 24.574], [0.981, 4.583, 24.574], [2.942, 3.033, 21.748], [0.981, 0.072, 20.71], [0.981, 3.031, 19.551], [2.942, 4.44, 17.87], [2.942, 1.605, 17.909]], "layer": [0, 0, 0, 0, 0, 0, 0, 0, 1, 1, 1, 1, 1, 1, 1, 1]}, "run_times": ["r²SCAN+rVV10 relaxation of the lattice in the DFT code (16 atoms): 345 s on 16 vCPUs (AMD EPYC).", "r²SCAN+rVV10 relaxation of the lattice in the DFT code (16 atoms): 952 s on 16 vCPUs (Intel Xeon).", "r²SCAN+rVV10 relaxation, 3 runs (8 to 16 atoms): 49 to 82 s each on 16 vCPUs (AMD EPYC, Intel Xeon).", "r²SCAN+rVV10 single points, 9 runs (16 atoms): 117 to 927 s each on 16 vCPUs (AMD EPYC, Intel Xeon).", "r²SCAN+rVV10 band edges, 2 runs (8 to 16 atoms): 19 to 34 s each on 16 vCPUs (AMD EPYC)."]}